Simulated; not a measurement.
{"material": "amorphous SiO₂/largely crystalline HfO₂ with an oxide layer of 75% Mg and 25% B", "family": "dipole layers between amorphous silica and largely crystalline hafnia", "design": {"dopant": "Mg", "codopant": "B", "share": 25}, "added_cations_1e14_per_cm2": {"B": 1.81, "Mg": 5.44}, "method": "Learned potentials made this structure. NEP89 quenched the two films, and PET-MAD relaxed them, and then, with every mass set to 25 u, melted the middle of the stack at 5000 K, held it at 3200 K for 4.5 ps, cooled it to 1400 K in 9 ps and then to 100 K, and relaxed it. r²SCAN at 500 eV (PAW, Γ point, dipole correction) then relaxed it for up to 12 steps, towards 0.12 eV/Å. Atoms tagged 0 stayed where the potentials put them, and those tagged 2 moved as one body. The undoped stacks' and crystalline oxides' values were calculated beforehand in the DFT code, with the same PAW files. A threshold shift is the vacuum step of a blank, which is the same stack with a layer of HfO₂, less this stack's.", "check_against_measurements": "This method missed its check: for six elements, differences between mean shifts were 0.32 V off, where 0.25 was allowed and predicting no change gives 0.44. That supports a large change's direction, and not its size. The other quantities are unchecked.", "limits": "There is no silicon channel, gate metal or fixed charge, and the layer was put at the interface by hand. The potentials have no explicit long-range electrostatics. PET-MAD's energies favour large dipoles more than r²SCAN's do, so it probably exaggerates differences between layers. The slab's free faces can set its gap. The melt's height is fixed by an assumed volume for each oxide, which the added thickness mostly repeats.", "note": "This is one small glass. Its step scatters from glass to glass by 0.6 to 1.2 V, depending on the layer, so only the mean of many is a prediction. A state's shares are as the DFT code divides it among the atoms, and another division would give other shares.", "zero_of_the_shifts": "The blank only adds HfO₂ to HfO₂, which should shift nothing, yet its vacuum step lies 0.26 ± 0.05 V from that of the stack with no layer, for an unknown cause. So the zero of these shifts is unsure by about that much, and those from the blank were mostly more negative than the measured ones. This layer's mean shift is negative from the blank and positive from the stack with no layer, so the calculation doesn't show which way it moves a threshold.", "threshold_shift_of_all_cells_V": {"mean": -0.248, "standard_error": 0.075, "cells": 127, "mean_from_the_stack_with_no_layer": 0.017}, "r2SCAN": {"vacuum_step_hafnia_less_silica_eV": -1.721, "slab_gap_eV": 3.778, "highest_filled_state_shares": {"O": 0.94, "Si": 0.04, "Hf": 0.0, "Mg": 0.01, "B": 0.0}, "lowest_empty_state_shares": {"O": 0.4, "Si": 0.0, "Hf": 0.6, "Mg": 0.0, "B": 0.0}, "threshold_shift_V": 0.136, "largest_force_left_eV_per_angstrom": 0.08, "dopants": {"B": {"effective_coordination_number": 3.3, "oxygen_bond_angstrom": 1.422, "share_of_its_oxygens_on_Si": 0.5, "share_of_its_oxygens_on_Hf": 0.17}, "Mg": {"effective_coordination_number": 3.72, "oxygen_bond_angstrom": 1.997, "share_of_its_oxygens_on_Si": 0.61, "share_of_its_oxygens_on_Hf": 0.39}}, "Si_O_Si_bridges": 40, "oxygens_on_one_Si": 15, "O_O_bonds": 0}, "structure_from_the_learned_potentials": {"cell_angstrom": [10.5, 10.5, 28.0], "elements": "O O Si O O O O Si O O O Si O O O Si O Si Si O O O O O O O Si O Si Si O O O Si O O Si O Si O Si O O O O Si O O Si O Si O O O O Si O O Si O O Si Si O O Si Si O Si Si O O O Hf O Hf O Hf Hf Hf Hf Hf O O O O O Hf O O O O O O O Hf O Hf O Hf O Hf O O Hf O Hf O Hf O O O Hf O O O O Hf O O O O O Hf O Hf Hf O O O Hf O Hf O O O O Hf O Hf O O O O Mg O O O O O Mg B Mg Mg Mg O B O O O Mg", "tags": "01110110011110011111010011011001010100000110011000001100011110110000110111122212122222121112121122212221112212111122212212121121121111112222212111111111111111111", "positions_angstrom": [[8.967, 6.445, 8.236], [9.092, 3.612, 14.027], [7.872, 1.562, 11.175], [5.018, 6.8, 9.713], [9.405, 0.626, 8.122], [7.795, 9.385, 15.147], [9.524, 4.879, 10.453], [9.169, 3.607, 6.367], [5.308, 5.463, 5.408], [5.622, 3.662, 13.376], [4.871, 5.908, 14.675], [6.091, 6.032, 15.751], [5.144, 8.389, 11.6], [7.286, 8.563, 8.0], [1.901, 3.538, 7.649], [9.302, 9.576, 14.497], [9.223, 2.484, 11.042], [1.991, 4.35, 9.016], [9.65, 10.388, 9.596], [3.162, 9.437, 9.875], [4.008, 9.13, 7.489], [3.536, 4.784, 9.255], [6.119, 5.39, 7.841], [0.86, 5.498, 8.909], [4.804, 0.323, 11.531], [4.927, 1.059, 14.348], [3.455, 10.267, 8.484], [0.446, 5.102, 14.606], [3.929, 9.47, 11.332], [6.698, 5.622, 6.289], [3.082, 10.198, 5.327], [8.265, 0.188, 10.446], [2.336, 0.606, 7.66], [5.357, 2.586, 14.586], [7.866, 4.524, 5.942], [0.002, 8.952, 15.374], [9.377, 0.523, 6.495], [7.292, 7.122, 5.933], [1.704, 3.716, 6.046], [3.676, 7.601, 5.193], [1.979, 0.696, 6.066], [2.764, 9.447, 12.449], [7.475, 7.401, 10.297], [3.804, 6.419, 7.373], [4.608, 0.813, 9.007], [4.928, 5.141, 13.183], [6.492, 2.09, 10.524], [8.884, 2.026, 6.043], [8.414, 7.812, 8.91], [9.402, 3.874, 7.952], [4.685, 5.792, 8.564], [0.396, 0.261, 5.918], [1.312, 3.502, 10.304], [3.316, 4.928, 13.027], [2.661, 4.949, 5.484], [9.754, 5.168, 8.857], [0.123, 4.007, 5.685], [7.679, 1.527, 12.818], [8.313, 2.205, 14.133], [5.806, 5.954, 12.075], [7.482, 6.043, 15.054], [7.172, 8.71, 6.366], [10.328, 3.631, 11.131], [3.912, 2.663, 10.909], [8.358, 9.813, 5.997], [4.127, 9.036, 5.872], [3.829, 6.07, 5.79], [2.122, 2.226, 5.49], [5.98, 7.163, 10.947], [4.928, 1.549, 10.462], [5.762, 9.239, 5.7], [9.63, 8.765, 9.273], [9.209, 4.588, 17.082], [7.476, 3.176, 17.474], [3.894, 1.72, 18.974], [3.944, 9.419, 21.272], [0.442, 5.538, 22.752], [2.191, 1.582, 22.375], [3.817, 8.6, 17.159], [7.439, 4.175, 21.282], [5.712, 5.944, 18.722], [2.192, 6.834, 22.38], [9.182, 5.585, 20.8], [7.444, 7.982, 22.807], [9.18, 0.334, 20.789], [0.442, 7.98, 22.803], [3.966, 9.707, 19.025], [0.441, 4.172, 21.277], [7.396, 9.7, 19.151], [0.461, 6.998, 18.83], [9.191, 2.099, 17.16], [5.694, 8.304, 20.991], [2.176, 7.31, 16.973], [2.19, 5.584, 20.797], [7.435, 7.037, 18.808], [0.454, 8.552, 17.322], [7.439, 2.73, 22.804], [7.441, 9.421, 21.272], [9.188, 3.058, 20.988], [9.222, 5.908, 18.656], [9.191, 8.304, 20.988], [0.44, 9.42, 21.273], [7.436, 0.288, 22.746], [0.464, 4.459, 19.05], [7.559, 8.61, 17.394], [0.481, 9.722, 19.137], [9.187, 1.584, 22.374], [5.69, 3.058, 20.991], [2.17, 0.601, 18.706], [5.693, 5.586, 20.798], [7.034, 2.456, 15.176], [0.429, 0.219, 10.456], [0.436, 3.191, 17.421], [5.861, 9.87, 17.115], [3.943, 0.285, 22.745], [2.193, 3.055, 20.985], [0.442, 2.728, 22.797], [9.211, 0.681, 18.753], [5.689, 0.335, 20.787], [3.942, 7.979, 22.802], [7.431, 4.456, 19.098], [2.192, 8.305, 20.988], [5.79, 7.3, 16.783], [5.693, 6.834, 22.385], [7.456, 1.752, 18.953], [3.831, 3.145, 17.473], [5.689, 1.58, 22.375], [4.009, 7.01, 18.691], [4.005, 4.49, 19.039], [0.433, 0.287, 22.745], [5.67, 0.633, 18.711], [5.665, 2.219, 17.331], [2.212, 5.944, 18.575], [9.195, 9.794, 17.366], [4.101, 9.105, 15.28], [0.436, 1.79, 18.94], [7.438, 5.538, 22.762], [9.19, 6.835, 22.384], [3.938, 2.727, 22.804], [3.942, 4.171, 21.279], [2.188, 0.332, 20.792], [2.21, 4.601, 17.001], [3.941, 5.537, 22.754], [9.218, 7.238, 17.008], [3.163, 10.394, 14.147], [0.558, 3.682, 12.611], [9.52, 1.043, 14.604], [2.151, 2.055, 17.179], [1.333, 0.707, 13.924], [0.653, 2.779, 14.949], [2.497, 4.955, 14.95], [0.433, 1.478, 14.5], [9.312, 5.846, 15.462], [2.603, 3.537, 11.875], [0.81, 9.956, 12.189], [4.155, 3.311, 15.437], [0.04, 3.876, 14.046], [2.139, 9.833, 17.144], [5.966, 4.834, 16.944], [9.6, 9.403, 12.969], [5.866, 9.985, 15.089]]}, "structure_after_r2SCAN": {"cell_angstrom": [10.5, 10.5, 28.0], "elements": "O O Si O O O O Si O O O Si O O O Si O Si Si O O O O O O O Si O Si Si O O O Si O O Si O Si O Si O O O O Si O O Si O Si O O O O Si O O Si O O Si Si O O Si Si O Si Si O O O Hf O Hf O Hf Hf Hf Hf Hf O O O O O Hf O O O O O O O Hf O Hf O Hf O Hf O O Hf O Hf O Hf O O O Hf O O O O Hf O O O O O Hf O Hf Hf O O O Hf O Hf O O O O Hf O Hf O O O O Mg O O O O O Mg B Mg Mg Mg O B O O O Mg", "tags": "01110110011110011111010011011001010100000110011000001100011110110000110111122212122222121112121122212221112212111122212212121121121111112222212111111111111111111", "positions_angstrom": [[8.967, 6.445, 8.236], [9.318, 3.635, 13.921], [7.993, 1.509, 11.118], [5.048, 6.846, 9.667], [9.405, 0.626, 8.122], [8.106, 9.449, 14.963], [9.563, 4.848, 10.453], [9.169, 3.607, 6.367], [5.308, 5.463, 5.408], [5.901, 3.671, 13.225], [5.164, 5.956, 14.492], [6.431, 6.144, 15.496], [5.249, 8.357, 11.594], [7.286, 8.563, 8.0], [1.901, 3.538, 7.649], [9.595, 9.646, 14.287], [9.344, 2.429, 10.982], [2.005, 4.37, 8.988], [9.74, 10.347, 9.541], [3.222, 9.405, 9.869], [4.008, 9.13, 7.489], [3.544, 4.8, 9.273], [6.119, 5.39, 7.841], [0.86, 5.498, 8.909], [4.897, 0.284, 11.498], [5.163, 1.111, 14.221], [3.455, 10.267, 8.484], [0.7, 5.14, 14.451], [4.037, 9.42, 11.297], [6.698, 5.622, 6.289], [3.082, 10.198, 5.327], [8.386, 0.116, 10.448], [2.336, 0.606, 7.66], [5.626, 2.621, 14.444], [7.866, 4.524, 5.942], [0.332, 9.038, 15.125], [9.377, 0.523, 6.495], [7.292, 7.122, 5.933], [1.704, 3.716, 6.046], [3.676, 7.601, 5.193], [1.979, 0.696, 6.066], [2.891, 9.377, 12.42], [7.546, 7.413, 10.287], [3.804, 6.419, 7.373], [4.608, 0.813, 9.007], [5.142, 5.113, 13.052], [6.608, 2.011, 10.462], [8.884, 2.026, 6.043], [8.414, 7.812, 8.91], [9.402, 3.874, 7.952], [4.685, 5.792, 8.564], [0.396, 0.261, 5.918], [1.382, 3.463, 10.236], [3.531, 4.896, 12.929], [2.661, 4.949, 5.484], [9.754, 5.168, 8.857], [0.123, 4.007, 5.685], [7.835, 1.5, 12.763], [8.552, 2.225, 14.008], [5.976, 5.894, 11.914], [7.802, 6.191, 14.762], [7.172, 8.71, 6.366], [10.417, 3.6, 11.064], [4.066, 2.663, 10.916], [8.358, 9.813, 5.997], [4.127, 9.036, 5.872], [3.829, 6.07, 5.79], [2.122, 2.226, 5.49], [6.053, 7.155, 10.881], [5.026, 1.519, 10.439], [5.762, 9.239, 5.7], [9.675, 8.736, 9.206], [9.538, 4.714, 16.865], [7.817, 3.303, 17.265], [4.221, 1.841, 18.767], [4.311, 9.579, 21.02], [0.81, 5.698, 22.5], [2.558, 1.742, 22.123], [4.169, 8.705, 16.923], [7.807, 4.335, 21.03], [6.082, 6.081, 18.469], [2.56, 6.994, 22.128], [9.55, 5.745, 20.548], [7.812, 8.143, 22.555], [9.547, 0.494, 20.537], [0.809, 8.14, 22.551], [4.314, 9.84, 18.78], [0.809, 4.332, 21.025], [7.756, 9.852, 18.896], [0.81, 7.144, 18.586], [9.525, 2.221, 16.92], [6.062, 8.464, 20.739], [2.521, 7.419, 16.729], [2.558, 5.744, 20.545], [7.786, 7.187, 18.568], [0.81, 8.675, 17.072], [7.807, 2.89, 22.552], [7.809, 9.581, 21.02], [9.556, 3.218, 20.736], [9.572, 6.049, 18.416], [9.558, 8.464, 20.736], [0.808, 9.58, 21.022], [7.804, 0.448, 22.494], [0.814, 4.609, 18.818], [7.908, 8.748, 17.139], [0.849, 9.858, 18.881], [9.555, 1.744, 22.122], [6.058, 3.218, 20.739], [2.513, 0.72, 18.449], [6.061, 5.747, 20.546], [7.291, 2.491, 15.051], [0.573, 0.2, 10.299], [0.768, 3.31, 17.198], [6.196, 9.995, 16.867], [4.311, 0.445, 22.493], [2.561, 3.215, 20.733], [0.81, 2.888, 22.546], [9.555, 0.814, 18.5], [6.056, 0.495, 20.535], [4.31, 8.139, 22.55], [7.782, 4.607, 18.87], [2.56, 8.465, 20.736], [6.148, 7.413, 16.53], [6.061, 6.994, 22.133], [7.808, 1.89, 18.728], [4.15, 3.262, 17.291], [6.057, 1.741, 22.123], [4.372, 7.142, 18.435], [4.364, 4.641, 18.808], [0.801, 0.447, 22.493], [6.015, 0.762, 18.464], [5.99, 2.368, 17.164], [2.56, 6.083, 18.34], [9.556, 9.92, 17.12], [4.447, 9.128, 15.039], [0.778, 1.925, 18.706], [7.806, 5.698, 22.51], [9.558, 6.995, 22.132], [4.306, 2.887, 22.552], [4.309, 4.331, 21.027], [2.556, 0.492, 20.54], [2.531, 4.717, 16.792], [4.309, 5.697, 22.502], [9.563, 7.361, 16.765], [3.395, 10.43, 14.02], [0.72, 3.689, 12.504], [9.791, 1.082, 14.417], [2.483, 2.17, 16.953], [1.59, 0.8, 13.71], [0.912, 2.828, 14.806], [2.731, 5.046, 14.784], [0.696, 1.542, 14.319], [9.607, 5.972, 15.246], [2.719, 3.554, 11.789], [1.035, 9.979, 12.018], [4.461, 3.4, 15.28], [0.267, 3.911, 13.919], [2.498, 9.959, 16.863], [6.365, 4.96, 16.698], [9.823, 9.449, 12.759], [6.175, 10.027, 14.82]]}, "run_times": ["melt and quench of 2 cells with the learned potential PET-MAD, 64 runs (161 atoms): 2,740 to 5,607 s each on 4 vCPUs (AMD EPYC, Intel Xeon).", "r²SCAN relaxation, 128 runs (161 atoms): 110 to 922 s each on 16 vCPUs (AMD EPYC, Intel Xeon).", "HSE06 single point, 4 runs (161 atoms): 529 to 701 s each on 16 vCPUs (AMD EPYC, Intel Xeon)."]}